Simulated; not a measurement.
{"formula": "Zr2AgZn16", "space_group": "R3m", "property": "orbital make-up of the electronic states", "method": {"name": "r²SCAN, with Löwdin's projections of the states", "program": "our DFT code", "known_error": "In our tests on 61 crystals, our DFT code and VASP agreed within 0.05 eV on a centre and 1 point on a share nine times in ten, but another choice of orbitals often changes a share by 10 to 60% of itself, and typically moves a centre by 0.1 eV, or by 0.3 for an early metal's d and 0.7 for a metal's p."}, "notes": ["Our DFT code projects the states on free atoms' orbitals, made orthogonal by Löwdin's method, and our own script averages over energy, so counts and shares are approximate.", "A shell's centre is the mean energy of the middle 80% of its filled states, over all its element's atoms, and its marks are the means around their 10% and 90% points. Its count includes its share of the bonds, so a formally empty shell has one too.", "In our tests against measurement (in arXiv:1505.05245 and arXiv:2007.11150), r²SCAN put the d states of Zn and Cd 1.6 to 3.2 eV too high.", "Energies are from the Fermi level, and states are counted down to −12 eV, or −17 for Zr 4d and Zn 3d. A shell may have gaps between its marks, so its centre is a mean and needn't be a level. Weight in a distant band can pull a mark far out, and the centre too.", "Densities of states are of both spins, and are converged to about 5%, except beside narrow peaks and in dips. Those at the Fermi level are averaged over about 0.1 eV, so beside a steep edge they take in its tail."], "caution": "Some of these results are doubtful; see the notes after them.", "values": {"filled_shells": {"Zr 4d": {"electrons_per_atom": 3.8, "centre_eV": -1.89, "lower_mark_eV": -5.9, "upper_mark_eV": -0.4}, "Ag 4d": {"electrons_per_atom": 9.8, "centre_eV": -5.48, "lower_mark_eV": -7.0, "upper_mark_eV": -4.4}, "Zn 3d": {"electrons_per_atom": 10.0, "centre_eV": -7.93, "lower_mark_eV": -8.7, "upper_mark_eV": -7.3}}, "states_at_the_fermi_level_per_eV_per_atom": 0.22, "mean_states_per_eV_per_atom_in_ranges_from_the_fermi_level": {"−1.5 to 0 eV": 0.33, "−0.3 to 0 eV": 0.24, "0 to 0.3 eV": 0.23, "0 to 1.5 eV": 0.29}, "shares_at_the_fermi_level_percent": {"Zr 4d": 45, "Zn 3d": 2, "Ag 4d": 1, "the rest": 52}, "states_at_the_fermi_level_per_eV_per_atom_of_its_element": {"Zr 4d": 0.93, "Ag 4d": 0.024, "Zn 3d": 0.005}}, "structure": {"cell": {"a": 8.739, "c": 12.788}, "sites": [["Zr", "3a", 0, 0, 0], ["Zr", "3a", 0, 0, 0.3233], ["Ag", "3a", 0, 0, 0.5647], ["Zn", "3a", 0, 0, 0.7713], ["Zn", "9b", 0.161, 0.839, 0.1475], ["Zn", "9b", 0.1678, 0.8322, 0.4962], ["Zn", "9b", 0.1729, 0.8271, 0.8449], ["Zn", "18c", 0.0316, 0.3646, 0.3294]], "relaxed_in": "r²SCAN", "starting_structure": "a calculated one from the Alexandria database"}, "ground_state": {"method": "r²SCAN", "program": "our DFT code", "energy_above_hull_meV_per_atom": 4, "magnetic_order": "none"}, "notes_on_the_results": {"notes": ["Within 1.5 eV of the Fermi level the density of states, per eV and atom and averaged over about 0.1 eV, is highest (0.56) at the upper end of that range. Within 1.5 eV of the Fermi level it is lowest (0.21) at −0.05 eV.", "The rest of the states lies in shells that aren't named, such as most elements' outer s, or in no orbital, as between the atoms. At the Fermi level it is so large that the named shells are a poor description. Most metals' empty p shells aren't projected on, so their neighbours' counts and shares take in part of that weight."]}, "run_times": {"this_property": ["Our DFT code, r²SCAN single point with density of states (19 atoms, 6×6×6 k-mesh, 10×10×10 k-mesh for the density of states): 75 s on 16 vCPUs (Intel Xeon)."]}}